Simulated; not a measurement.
{"material": "amorphous Ba₀.₇Si₀.₃O₁.₃ on 4H-SiC", "family": "amorphous insulators on GaN and silicon carbide", "design": {"channel": "4H-SiC", "host": "Ba", "guest": "Si", "share": 0.3, "nitrogen": 0}, "what": "one periodic stack of amorphous Ba₀.₇Si₀.₃O₁.₃ and 4H-SiC(0001), with two interfaces", "formula": "Ba28C120H24O64Si132", "method": "Quenched from the melt with the learned potential PET-MAD, and partly relaxed in r²SCAN with the channel's inner planes held. The barriers use this stack's line-up, HSE06 edges for the channel, and dielectric-dependent PBE0 edges for the vibrating glass. The channel is two mirrored halves, whose backs are capped with hydrogen and face each other across a gap.", "check_against_measurements": {"summary": "Barriers for holes were compared with 18 photoemission values from three groups, mostly of simple oxides on GaN. A change of insulator within one group's values was 0.63 eV off, against 1.03 eV for predicting no change, but among the metal oxides alone it was hardly better than predicting no change. Barriers for electrons failed the same check (1.6 eV off, no better than no change), and oxynitrides, the interface's own dipole and the other properties are unchecked.", "properties": {"barrier for holes": {"bar": "missed, with an error in a change of 0.63 eV, where 0.5 was allowed and predicting no change gives 1.03", "least_change_taken_as_resolved": "0.65 eV"}}, "failed": {"barrier for electrons": "an error in a change of 1.63 eV, against a bar of 0.50 and 1.60 for predicting no change"}}, "known_limit": "Against 12 measured cases on GaN and SiC, ten of this method's conduction edges were within about 0.8 eV, as often high as low. MgO's was about 3 eV too low, and that of an oxide of Al and Ti 1.5 eV too high. So a change in the barrier for electrons between insulators was no better than predicting none.", "caveats": ["By our own rule, a cell is partly crystallised if its cations' strongest Bragg peak is over half a perfect crystal's. Glassy ones have 0.15 to 0.4 of it, and some lie between.", "The hybrid's gaps of these glasses can miss those of real films by about 2 eV either way. Silica's is 9.9 eV against a measured 8.9 (Afanas'ev and Stesmans, 2000), and MgO's barriers on GaN are 2.3 eV for holes and 0.1 for electrons, against a measured 1.2 and 2.8 (Supardan and colleagues, 2019)."], "quench_ps": 13.8, "partly_crystallised": false, "strongest_bragg_peak_of_the_cations": 0.315, "barriers_ev": {"electrons": 0.917, "holes": 1.427}, "r2scan_gap_at_one_k_point_ev": 1.952, "largest_force_left_ev_angstrom": 0.277, "structure_from_learned_potential": {"lattice_angstrom": [[9.228, 5.328, 0.0], [-9.228, 5.328, 0.0], [0.0, 0.0, 49.4]], "sites_fractional": [["Si", 0.0031, 0.5009, 0.5526], ["Si", 0.1685, 0.8345, 0.5572], ["Si", 0.996, 0.001, 0.5567], ["Si", 0.1649, 0.332, 0.5528], ["Si", 0.3356, 0.6682, 0.5526], ["Si", 0.3299, 0.1692, 0.5567], ["Si", 0.498, 0.5017, 0.5543], ["Si", 0.6652, 0.833, 0.553], ["Si", 0.5027, 0.9999, 0.5561], ["Si", 0.6712, 0.3382, 0.5551], ["Si", 0.8288, 0.6638, 0.5556], ["Si", 0.8328, 0.1692, 0.5528], ["C", 0.1686, 0.6691, 0.5421], ["C", 0.3342, 0.002, 0.5437], ["C", 0.1634, 0.165, 0.5421], ["C", 0.3318, 0.4988, 0.5411], ["C", 0.5004, 0.8345, 0.5409], ["C", 0.5014, 0.3357, 0.5433], ["C", 0.6659, 0.6662, 0.5415], ["C", 0.8309, 0.0007, 0.5421], ["C", 0.6665, 0.1699, 0.5422], ["C", 0.8359, 0.5026, 0.5419], ["C", 0.9982, 0.8327, 0.544], ["C", 0.9998, 0.3335, 0.5401], ["Si", 0.1671, 0.6678, 0.5037], ["Si", 0.3332, 0.0003, 0.5049], ["Si", 0.166, 0.1656, 0.504], ["Si", 0.3331, 0.4995, 0.5032], ["Si", 0.5, 0.834, 0.5033], ["Si", 0.5001, 0.3334, 0.5043], ["Si", 0.6667, 0.6664, 0.5035], ["Si", 0.8331, 0.0, 0.5037], ["Si", 0.6661, 0.1672, 0.5039], ["Si", 0.8336, 0.5006, 0.5036], ["Si", 0.9999, 0.8334, 0.5049], ["Si", 0.9999, 0.3331, 0.5027], ["C", 0.1667, 0.5, 0.4911], ["C", 0.3333, 0.8333, 0.4911], ["C", 0.1667, 1.0, 0.4911], ["C", 0.3333, 0.3333, 0.4911], ["C", 0.5, 0.6667, 0.4911], ["C", 0.5, 0.1667, 0.4911], ["C", 0.6667, 0.5, 0.4911], ["C", 0.8333, 0.8333, 0.4911], ["C", 0.6667, 1.0, 0.4911], ["C", 0.8333, 0.3333, 0.4911], ["C", 0.0, 0.6667, 0.4911], ["C", 0.0, 0.1667, 0.4911], ["Si", 0.1667, 0.5, 0.4528], ["Si", 0.3333, 0.8333, 0.4528], ["Si", 0.1667, 1.0, 0.4528], ["Si", 0.3333, 0.3333, 0.4528], ["Si", 0.5, 0.6667, 0.4528], ["Si", 0.5, 0.1667, 0.4528], ["Si", 0.6667, 0.5, 0.4528], ["Si", 0.8333, 0.8333, 0.4528], ["Si", 0.6667, 1.0, 0.4528], ["Si", 0.8333, 0.3333, 0.4528], ["Si", 0.0, 0.6667, 0.4528], ["Si", 0.0, 0.1667, 0.4528], ["C", 0.1667, 0.6667, 0.44], ["C", 0.3333, 0.0, 0.44], ["C", 0.1667, 0.1667, 0.44], ["C", 0.3333, 0.5, 0.44], ["C", 0.5, 0.8333, 0.44], ["C", 0.5, 0.3333, 0.44], ["C", 0.6667, 0.6667, 0.44], ["C", 0.8333, 0.0, 0.44], ["C", 0.6667, 0.1667, 0.44], ["C", 0.8333, 0.5, 0.44], ["C", 0.0, 0.8333, 0.44], ["C", 0.0, 0.3333, 0.44], ["Si", 0.1667, 0.6667, 0.4018], ["Si", 0.3333, 0.0, 0.4018], ["Si", 0.1667, 0.1667, 0.4018], ["Si", 0.3333, 0.5, 0.4018], ["Si", 0.5, 0.8333, 0.4018], ["Si", 0.5, 0.3333, 0.4018], ["Si", 0.6667, 0.6667, 0.4018], ["Si", 0.8333, 0.0, 0.4018], ["Si", 0.6667, 0.1667, 0.4018], ["Si", 0.8333, 0.5, 0.4018], ["Si", 0.0, 0.8333, 0.4018], ["Si", 0.0, 0.3333, 0.4018], ["C", 1.0, 0.5, 0.3892], ["C", 0.1667, 0.8333, 0.3892], ["C", 0.0, 0.0, 0.3892], ["C", 0.1667, 0.3333, 0.3892], ["C", 0.3333, 0.6667, 0.3892], ["C", 0.3333, 0.1667, 0.3892], ["C", 0.5, 0.5, 0.3892], ["C", 0.6667, 0.8333, 0.3892], ["C", 0.5, 1.0, 0.3892], ["C", 0.6667, 0.3333, 0.3892], ["C", 0.8333, 0.6667, 0.3892], ["C", 0.8333, 0.1667, 0.3892], ["Si", 1.0, 0.5, 0.3509], ["Si", 0.1667, 0.8333, 0.3509], ["Si", 0.0, 0.0, 0.3509], ["Si", 0.1667, 0.3333, 0.3509], ["Si", 0.3333, 0.6667, 0.3509], ["Si", 0.3333, 0.1667, 0.3509], ["Si", 0.5, 0.5, 0.3509], ["Si", 0.6667, 0.8333, 0.3509], ["Si", 0.5, 1.0, 0.3509], ["Si", 0.6667, 0.3333, 0.3509], ["Si", 0.8333, 0.6667, 0.3509], ["Si", 0.8333, 0.1667, 0.3509], ["C", 0.1667, 0.6667, 0.3381], ["C", 0.3333, 0.0, 0.3381], ["C", 0.1667, 0.1667, 0.3381], ["C", 0.3333, 0.5, 0.3381], ["C", 0.5, 0.8333, 0.3381], ["C", 0.5, 0.3333, 0.3381], ["C", 0.6667, 0.6667, 0.3381], ["C", 0.8333, 0.0, 0.3381], ["C", 0.6667, 0.1667, 0.3381], ["C", 0.8333, 0.5, 0.3381], ["C", 0.0, 0.8333, 0.3381], ["C", 0.0, 0.3333, 0.3381], ["H", 0.1667, 0.6667, 0.3164], ["H", 0.3333, 0.0, 0.3164], ["H", 0.1667, 0.1667, 0.3164], ["H", 0.3333, 0.5, 0.3164], ["H", 0.5, 0.8333, 0.3164], ["H", 0.5, 0.3333, 0.3164], ["H", 0.6667, 0.6667, 0.3164], ["H", 0.8333, 0.0, 0.3164], ["H", 0.6667, 0.1667, 0.3164], ["H", 0.8333, 0.5, 0.3164], ["H", 0.0, 0.8333, 0.3164], ["H", 0.0, 0.3333, 0.3164], ["Si", 0.0039, 0.5047, 0.0027], ["Si", 0.1677, 0.8356, 0.0014], ["Si", 0.9905, 0.9925, 0.9994], ["Si", 0.165, 0.3366, 0.9969], ["Si", 0.3345, 0.6718, 0.0015], ["Si", 0.3232, 0.1645, 0.9981], ["Si", 0.5014, 0.495, 0.9965], ["Si", 0.6638, 0.8319, 0.9984], ["Si", 0.4992, 0.0084, 0.998], ["Si", 0.6712, 0.3351, 0.9989], ["Si", 0.8332, 0.6667, 0.0087], ["Si", 0.8327, 0.1646, 0.9981], ["C", 0.1688, 0.6704, 0.0147], ["C", 0.3309, 0.0025, 0.0123], ["C", 0.1589, 0.166, 0.0114], ["C", 0.3362, 0.5017, 0.0108], ["C", 0.5008, 0.8386, 0.0119], ["C", 0.4987, 0.3304, 0.0111], ["C", 0.6642, 0.6643, 0.0121], ["C", 0.8288, 0.9971, 0.0124], ["C", 0.6684, 0.1688, 0.0121], ["C", 0.8344, 0.5003, 0.0138], ["C", 0.0011, 0.8334, 0.0139], ["C", 0.9996, 0.3346, 0.0119], ["Si", 0.1678, 0.6675, 0.052], ["Si", 0.3337, 0.0011, 0.0506], ["Si", 0.1652, 0.1672, 0.05], ["Si", 0.3338, 0.4994, 0.05], ["Si", 0.5008, 0.8354, 0.0505], ["Si", 0.499, 0.3321, 0.0499], ["Si", 0.6649, 0.6661, 0.0514], ["Si", 0.8323, 0.0002, 0.0505], ["Si", 0.6666, 0.1665, 0.0503], ["Si", 0.833, 0.4987, 0.0523], ["Si", 0.0013, 0.8346, 0.0522], ["Si", 0.0002, 0.3327, 0.0505], ["C", 0.1667, 0.5, 0.0636], ["C", 0.3333, 0.8333, 0.0636], ["C", 0.1667, 1.0, 0.0636], ["C", 0.3333, 0.3333, 0.0636], ["C", 0.5, 0.6667, 0.0636], ["C", 0.5, 0.1667, 0.0636], ["C", 0.6667, 0.5, 0.0636], ["C", 0.8333, 0.8333, 0.0636], ["C", 0.6667, 1.0, 0.0636], ["C", 0.8333, 0.3333, 0.0636], ["C", 0.0, 0.6667, 0.0636], ["C", 0.0, 0.1667, 0.0636], ["Si", 0.1667, 0.5, 0.1019], ["Si", 0.3333, 0.8333, 0.1019], ["Si", 0.1667, 1.0, 0.1019], ["Si", 0.3333, 0.3333, 0.1019], ["Si", 0.5, 0.6667, 0.1019], ["Si", 0.5, 0.1667, 0.1019], ["Si", 0.6667, 0.5, 0.1019], ["Si", 0.8333, 0.8333, 0.1019], ["Si", 0.6667, 1.0, 0.1019], ["Si", 0.8333, 0.3333, 0.1019], ["Si", 0.0, 0.6667, 0.1019], ["Si", 0.0, 0.1667, 0.1019], ["C", 0.1667, 0.6667, 0.1147], ["C", 0.3333, 0.0, 0.1147], ["C", 0.1667, 0.1667, 0.1147], ["C", 0.3333, 0.5, 0.1147], ["C", 0.5, 0.8333, 0.1147], ["C", 0.5, 0.3333, 0.1147], ["C", 0.6667, 0.6667, 0.1147], ["C", 0.8333, 0.0, 0.1147], ["C", 0.6667, 0.1667, 0.1147], ["C", 0.8333, 0.5, 0.1147], ["C", 0.0, 0.8333, 0.1147], ["C", 0.0, 0.3333, 0.1147], ["Si", 0.1667, 0.6667, 0.1529], ["Si", 0.3333, 0.0, 0.1529], ["Si", 0.1667, 0.1667, 0.1529], ["Si", 0.3333, 0.5, 0.1529], ["Si", 0.5, 0.8333, 0.1529], ["Si", 0.5, 0.3333, 0.1529], ["Si", 0.6667, 0.6667, 0.1529], ["Si", 0.8333, 0.0, 0.1529], ["Si", 0.6667, 0.1667, 0.1529], ["Si", 0.8333, 0.5, 0.1529], ["Si", 0.0, 0.8333, 0.1529], ["Si", 0.0, 0.3333, 0.1529], ["C", 1.0, 0.5, 0.1655], ["C", 0.1667, 0.8333, 0.1655], ["C", 0.0, 0.0, 0.1655], ["C", 0.1667, 0.3333, 0.1655], ["C", 0.3333, 0.6667, 0.1655], ["C", 0.3333, 0.1667, 0.1655], ["C", 0.5, 0.5, 0.1655], ["C", 0.6667, 0.8333, 0.1655], ["C", 0.5, 1.0, 0.1655], ["C", 0.6667, 0.3333, 0.1655], ["C", 0.8333, 0.6667, 0.1655], ["C", 0.8333, 0.1667, 0.1655], ["Si", 1.0, 0.5, 0.2039], ["Si", 0.1667, 0.8333, 0.2039], ["Si", 0.0, 0.0, 0.2039], ["Si", 0.1667, 0.3333, 0.2039], ["Si", 0.3333, 0.6667, 0.2039], ["Si", 0.3333, 0.1667, 0.2039], ["Si", 0.5, 0.5, 0.2039], ["Si", 0.6667, 0.8333, 0.2039], ["Si", 0.5, 1.0, 0.2039], ["Si", 0.6667, 0.3333, 0.2039], ["Si", 0.8333, 0.6667, 0.2039], ["Si", 0.8333, 0.1667, 0.2039], ["C", 0.1667, 0.6667, 0.2166], ["C", 0.3333, 0.0, 0.2166], ["C", 0.1667, 0.1667, 0.2166], ["C", 0.3333, 0.5, 0.2166], ["C", 0.5, 0.8333, 0.2166], ["C", 0.5, 0.3333, 0.2166], ["C", 0.6667, 0.6667, 0.2166], ["C", 0.8333, 0.0, 0.2166], ["C", 0.6667, 0.1667, 0.2166], ["C", 0.8333, 0.5, 0.2166], ["C", 0.0, 0.8333, 0.2166], ["C", 0.0, 0.3333, 0.2166], ["H", 0.1667, 0.6667, 0.2383], ["H", 0.3333, 0.0, 0.2383], ["H", 0.1667, 0.1667, 0.2383], ["H", 0.3333, 0.5, 0.2383], ["H", 0.5, 0.8333, 0.2383], ["H", 0.5, 0.3333, 0.2383], ["H", 0.6667, 0.6667, 0.2383], ["H", 0.8333, 0.0, 0.2383], ["H", 0.6667, 0.1667, 0.2383], ["H", 0.8333, 0.5, 0.2383], ["H", 0.0, 0.8333, 0.2383], ["H", 0.0, 0.3333, 0.2383], ["O", 0.7384, 0.6218, 0.7204], ["O", 0.8609, 0.1485, 0.9021], ["Ba", 0.6855, 0.6447, 0.7768], ["Ba", 0.0097, 0.8562, 0.6232], ["O", 0.2684, 0.5054, 0.6751], ["Ba", 0.2556, 0.0257, 0.8509], ["O", 0.5146, 0.4926, 0.9637], ["O", 0.3471, 0.7912, 0.7657], ["O", 0.6558, 0.4225, 0.808], ["O", 0.6014, 0.8827, 0.7365], ["O", 0.075, 0.9262, 0.6993], ["Si", 0.2146, 0.5908, 0.6942], ["O", 0.7919, 0.1584, 0.7573], ["O", 0.8546, 0.1935, 0.5863], ["Ba", 0.8461, 0.3718, 0.6683], ["O", 0.1656, 0.3482, 0.964], ["O", 0.3782, 0.4, 0.7528], ["O", 0.6072, 0.4362, 0.631], ["O", 0.9778, 0.001, 0.5889], ["O", 0.4093, 0.5371, 0.8012], ["Si", 0.0003, 0.3337, 0.5984], ["Ba", 0.7982, 0.704, 0.9391], ["O", 0.1548, 0.6436, 0.9247], ["Ba", 0.336, 0.051, 0.7678], ["Ba", 0.8647, 0.9566, 0.8714], ["O", 0.9496, 0.6618, 0.7816], ["O", 0.1332, 0.9261, 0.8014], ["O", 0.1788, 0.7012, 0.6775], ["Ba", 0.3953, 0.9661, 0.6785], ["O", 0.1165, 0.6972, 0.8272], ["Ba", 0.0688, 0.1205, 0.9332], ["O", 0.3677, 0.2718, 0.7994], ["O", 0.6491, 0.8124, 0.5865], ["O", 0.4961, 0.0274, 0.9657], ["O", 0.4915, 0.5255, 0.5876], ["Ba", 0.4834, 0.1494, 0.62], ["Ba", 0.8638, 0.3714, 0.7915], ["O", 0.0098, 0.4814, 0.586], ["O", 0.8756, 0.9731, 0.7463], ["Si", 0.3266, 0.3888, 0.7842], ["Ba", 0.5031, 0.2429, 0.9367], ["O", 0.7852, 0.4553, 0.8928], ["Ba", 0.365, 0.5511, 0.9304], ["Ba", 0.789, 0.8537, 0.7007], ["O", 0.6535, 0.1245, 0.6575], ["O", 0.8888, 0.5499, 0.6293], ["Ba", 0.6355, 0.9684, 0.9318], ["Si", 0.1643, 0.6787, 0.956], ["Ba", 0.9671, 0.0526, 0.8052], ["Si", 0.4254, 0.8299, 0.7371], ["Si", 0.0235, 0.754, 0.8097], ["Si", 0.5084, 0.7579, 0.8767], ["Ba", 0.4594, 0.4663, 0.7052], ["Ba", 0.294, 0.3419, 0.6331], ["Ba", 0.902, 0.3625, 0.9304], ["O", 0.9771, 0.0316, 0.6622], ["Ba", 0.7598, 0.0104, 0.6279], ["O", 0.3243, 0.1874, 0.5887], ["Ba", 0.6634, 0.5609, 0.8575], ["O", 0.3119, 0.6838, 0.968], ["O", 0.4936, 0.6913, 0.6314], ["O", 0.5993, 0.7347, 0.9023], ["O", 0.9735, 0.8494, 0.9013], ["O", 0.409, 0.9635, 0.7257], ["O", 0.1696, 0.8219, 0.5898], ["O", 0.0212, 0.5389, 0.9698], ["O", 0.9657, 0.9474, 0.9679], ["O", 0.3024, 0.159, 0.9655], ["Ba", 0.1726, 0.3871, 0.8435], ["O", 0.0705, 0.4872, 0.7124], ["O", 0.1471, 0.3371, 0.5865], ["O", 0.479, 0.2873, 0.8494], ["O", 0.1098, 0.1323, 0.8505], ["O", 0.5257, 0.9992, 0.588], ["O", 0.3485, 0.6118, 0.8754], ["O", 0.4979, 0.1261, 0.811], ["O", 0.6513, 0.8073, 0.9661], ["O", 0.2185, 0.2174, 0.6931], ["Si", 0.5068, 0.2807, 0.8171], ["O", 0.0088, 0.336, 0.6304], ["Ba", 0.1919, 0.6487, 0.6266], ["Ba", 0.0715, 0.2587, 0.7335], ["O", 0.9035, 0.261, 0.8313], ["O", 0.5073, 0.9106, 0.8801], ["O", 0.6029, 0.7711, 0.8495], ["O", 0.8973, 0.7541, 0.8293], ["Ba", 0.0107, 0.7014, 0.7285], ["Ba", 0.0351, 0.6693, 0.8803], ["Ba", 0.7088, 0.1985, 0.8632], ["O", 0.3592, 0.6948, 0.7146], ["O", 0.6904, 0.9058, 0.7871], ["O", 0.1504, 0.3122, 0.7853], ["O", 0.693, 0.3582, 0.5886], ["Ba", 0.4284, 0.7869, 0.8135], ["O", 0.8374, 0.1584, 0.9656], ["Si", 0.7384, 0.9876, 0.7581], ["O", 0.1582, 0.818, 0.9677], ["Si", 0.1272, 0.0608, 0.678], ["Si", 0.503, 0.6759, 0.5999], ["Si", 0.7446, 0.4973, 0.611], ["O", 0.3575, 0.6697, 0.5859], ["O", 0.7036, 0.3599, 0.9666], ["O", 0.8001, 0.6381, 0.589], ["O", 0.2376, 0.0609, 0.6539]]}, "structure_after_r2scan": {"lattice_angstrom": [[9.228, 5.328, 0.0], [-9.228, 5.328, 0.0], [0.0, 0.0, 49.4]], "sites_fractional": [["Si", 0.0029, 0.5009, 0.5527], ["Si", 0.1682, 0.8357, 0.5566], ["Si", 0.9962, 0.0025, 0.5567], ["Si", 0.1663, 0.3331, 0.5528], ["Si", 0.3347, 0.6689, 0.5523], ["Si", 0.3309, 0.1696, 0.5573], ["Si", 0.4978, 0.5032, 0.5544], ["Si", 0.6649, 0.8336, 0.5531], ["Si", 0.5027, 0.0007, 0.5565], ["Si", 0.6709, 0.3385, 0.5556], ["Si", 0.8286, 0.6638, 0.5556], ["Si", 0.8336, 0.1702, 0.553], ["C", 0.1677, 0.6692, 0.542], ["C", 0.3347, 0.0029, 0.5437], ["C", 0.1649, 0.1659, 0.5424], ["C", 0.3321, 0.4999, 0.5411], ["C", 0.5004, 0.8353, 0.541], ["C", 0.5015, 0.3366, 0.5437], ["C", 0.6662, 0.6672, 0.5417], ["C", 0.8308, 0.0014, 0.5422], ["C", 0.6668, 0.1704, 0.5426], ["C", 0.8356, 0.5025, 0.5422], ["C", 0.9975, 0.8334, 0.5441], ["C", 0.0005, 0.3341, 0.5403], ["Si", 0.167, 0.6676, 0.5036], ["Si", 0.3335, 0.0006, 0.5049], ["Si", 0.1663, 0.1657, 0.5042], ["Si", 0.3332, 0.4995, 0.5032], ["Si", 0.5, 0.8342, 0.5034], ["Si", 0.5001, 0.3336, 0.5045], ["Si", 0.6668, 0.6665, 0.5036], ["Si", 0.8328, 0.0001, 0.5038], ["Si", 0.6661, 0.1673, 0.5041], ["Si", 0.8336, 0.5005, 0.5038], ["Si", 0.9996, 0.8334, 0.5048], ["Si", 1.0, 0.3331, 0.5028], ["C", 0.1667, 0.5, 0.4911], ["C", 0.3333, 0.8333, 0.4911], ["C", 0.1667, 1.0, 0.4911], ["C", 0.3333, 0.3333, 0.4911], ["C", 0.5, 0.6667, 0.4911], ["C", 0.5, 0.1667, 0.4911], ["C", 0.6667, 0.5, 0.4911], ["C", 0.8333, 0.8333, 0.4911], ["C", 0.6667, 1.0, 0.4911], ["C", 0.8333, 0.3333, 0.4911], ["C", 0.0, 0.6667, 0.4911], ["C", 0.0, 0.1667, 0.4911], ["Si", 0.1667, 0.5, 0.4528], ["Si", 0.3333, 0.8333, 0.4528], ["Si", 0.1667, 1.0, 0.4528], ["Si", 0.3333, 0.3333, 0.4528], ["Si", 0.5, 0.6667, 0.4528], ["Si", 0.5, 0.1667, 0.4528], ["Si", 0.6667, 0.5, 0.4528], ["Si", 0.8333, 0.8333, 0.4528], ["Si", 0.6667, 1.0, 0.4528], ["Si", 0.8333, 0.3333, 0.4528], ["Si", 0.0, 0.6667, 0.4528], ["Si", 0.0, 0.1667, 0.4528], ["C", 0.1667, 0.6667, 0.44], ["C", 0.3333, 0.0, 0.44], ["C", 0.1667, 0.1667, 0.44], ["C", 0.3333, 0.5, 0.44], ["C", 0.5, 0.8333, 0.44], ["C", 0.5, 0.3333, 0.44], ["C", 0.6667, 0.6667, 0.44], ["C", 0.8333, 0.0, 0.44], ["C", 0.6667, 0.1667, 0.44], ["C", 0.8333, 0.5, 0.44], ["C", 0.0, 0.8333, 0.44], ["C", 0.0, 0.3333, 0.44], ["Si", 0.1667, 0.6667, 0.4018], ["Si", 0.3333, 0.0, 0.4018], ["Si", 0.1667, 0.1667, 0.4018], ["Si", 0.3333, 0.5, 0.4018], ["Si", 0.5, 0.8333, 0.4018], ["Si", 0.5, 0.3333, 0.4018], ["Si", 0.6667, 0.6667, 0.4018], ["Si", 0.8333, 0.0, 0.4018], ["Si", 0.6667, 0.1667, 0.4018], ["Si", 0.8333, 0.5, 0.4018], ["Si", 0.0, 0.8333, 0.4018], ["Si", 0.0, 0.3333, 0.4018], ["C", 1.0, 0.5, 0.3892], ["C", 0.1667, 0.8333, 0.3892], ["C", 0.0, 0.0, 0.3892], ["C", 0.1667, 0.3333, 0.3892], ["C", 0.3333, 0.6667, 0.3892], ["C", 0.3333, 0.1667, 0.3892], ["C", 0.5, 0.5, 0.3892], ["C", 0.6667, 0.8333, 0.3892], ["C", 0.5, 1.0, 0.3892], ["C", 0.6667, 0.3333, 0.3892], ["C", 0.8333, 0.6667, 0.3892], ["C", 0.8333, 0.1667, 0.3892], ["Si", 1.0, 0.5, 0.3509], ["Si", 0.1667, 0.8333, 0.3509], ["Si", 0.0, 0.0, 0.3509], ["Si", 0.1667, 0.3333, 0.3509], ["Si", 0.3333, 0.6667, 0.3509], ["Si", 0.3333, 0.1667, 0.3509], ["Si", 0.5, 0.5, 0.3509], ["Si", 0.6667, 0.8333, 0.3509], ["Si", 0.5, 1.0, 0.3509], ["Si", 0.6667, 0.3333, 0.3509], ["Si", 0.8333, 0.6667, 0.3509], ["Si", 0.8333, 0.1667, 0.3509], ["C", 0.1667, 0.6667, 0.3381], ["C", 0.3333, 0.0, 0.3381], ["C", 0.1667, 0.1667, 0.3381], ["C", 0.3333, 0.5, 0.3381], ["C", 0.5, 0.8333, 0.3381], ["C", 0.5, 0.3333, 0.3381], ["C", 0.6667, 0.6667, 0.3381], ["C", 0.8333, 0.0, 0.3381], ["C", 0.6667, 0.1667, 0.3381], ["C", 0.8333, 0.5, 0.3381], ["C", 0.0, 0.8333, 0.3381], ["C", 0.0, 0.3333, 0.3381], ["H", 0.1667, 0.6667, 0.3164], ["H", 0.3333, 0.0, 0.3164], ["H", 0.1667, 0.1667, 0.3164], ["H", 0.3333, 0.5, 0.3164], ["H", 0.5, 0.8333, 0.3164], ["H", 0.5, 0.3333, 0.3164], ["H", 0.6667, 0.6667, 0.3164], ["H", 0.8333, 0.0, 0.3164], ["H", 0.6667, 0.1667, 0.3164], ["H", 0.8333, 0.5, 0.3164], ["H", 0.0, 0.8333, 0.3164], ["H", 0.0, 0.3333, 0.3164], ["Si", 0.0033, 0.5034, 0.0025], ["Si", 0.1681, 0.8342, 0.0013], ["Si", 0.9908, 0.9927, 0.9992], ["Si", 0.163, 0.3324, 0.9965], ["Si", 0.3343, 0.6694, 0.0017], ["Si", 0.3258, 0.1637, 0.9983], ["Si", 0.5017, 0.4938, 0.9972], ["Si", 0.6638, 0.8307, 0.9989], ["Si", 0.4997, 0.0052, 0.9981], ["Si", 0.6713, 0.3342, 0.9992], ["Si", 0.8333, 0.666, 0.0093], ["Si", 0.8298, 0.1622, 0.9985], ["C", 0.1683, 0.6686, 0.0146], ["C", 0.3317, 0.0009, 0.0123], ["C", 0.1602, 0.1646, 0.0113], ["C", 0.3347, 0.4992, 0.0106], ["C", 0.5005, 0.8364, 0.0121], ["C", 0.4992, 0.3295, 0.0114], ["C", 0.6643, 0.6633, 0.0126], ["C", 0.8292, 0.9964, 0.0126], ["C", 0.667, 0.1672, 0.0124], ["C", 0.8346, 0.4997, 0.0139], ["C", 0.0015, 0.8329, 0.0137], ["C", 0.9985, 0.3329, 0.0117], ["Si", 0.1677, 0.6672, 0.0519], ["Si", 0.3337, 0.0005, 0.0505], ["Si", 0.165, 0.1668, 0.0499], ["Si", 0.3333, 0.4987, 0.0498], ["Si", 0.5007, 0.8351, 0.0504], ["Si", 0.499, 0.3316, 0.05], ["Si", 0.6651, 0.6659, 0.0516], ["Si", 0.8324, 0.0001, 0.0505], ["Si", 0.666, 0.1661, 0.0503], ["Si", 0.833, 0.4986, 0.0523], ["Si", 0.0013, 0.8344, 0.0522], ["Si", 0.0001, 0.3325, 0.0503], ["C", 0.1667, 0.5, 0.0636], ["C", 0.3333, 0.8333, 0.0636], ["C", 0.1667, 1.0, 0.0636], ["C", 0.3333, 0.3333, 0.0636], ["C", 0.5, 0.6667, 0.0636], ["C", 0.5, 0.1667, 0.0636], ["C", 0.6667, 0.5, 0.0636], ["C", 0.8333, 0.8333, 0.0636], ["C", 0.6667, 1.0, 0.0636], ["C", 0.8333, 0.3333, 0.0636], ["C", 0.0, 0.6667, 0.0636], ["C", 0.0, 0.1667, 0.0636], ["Si", 0.1667, 0.5, 0.1019], ["Si", 0.3333, 0.8333, 0.1019], ["Si", 0.1667, 1.0, 0.1019], ["Si", 0.3333, 0.3333, 0.1019], ["Si", 0.5, 0.6667, 0.1019], ["Si", 0.5, 0.1667, 0.1019], ["Si", 0.6667, 0.5, 0.1019], ["Si", 0.8333, 0.8333, 0.1019], ["Si", 0.6667, 1.0, 0.1019], ["Si", 0.8333, 0.3333, 0.1019], ["Si", 0.0, 0.6667, 0.1019], ["Si", 0.0, 0.1667, 0.1019], ["C", 0.1667, 0.6667, 0.1147], ["C", 0.3333, 0.0, 0.1147], ["C", 0.1667, 0.1667, 0.1147], ["C", 0.3333, 0.5, 0.1147], ["C", 0.5, 0.8333, 0.1147], ["C", 0.5, 0.3333, 0.1147], ["C", 0.6667, 0.6667, 0.1147], ["C", 0.8333, 0.0, 0.1147], ["C", 0.6667, 0.1667, 0.1147], ["C", 0.8333, 0.5, 0.1147], ["C", 0.0, 0.8333, 0.1147], ["C", 0.0, 0.3333, 0.1147], ["Si", 0.1667, 0.6667, 0.1529], ["Si", 0.3333, 0.0, 0.1529], ["Si", 0.1667, 0.1667, 0.1529], ["Si", 0.3333, 0.5, 0.1529], ["Si", 0.5, 0.8333, 0.1529], ["Si", 0.5, 0.3333, 0.1529], ["Si", 0.6667, 0.6667, 0.1529], ["Si", 0.8333, 0.0, 0.1529], ["Si", 0.6667, 0.1667, 0.1529], ["Si", 0.8333, 0.5, 0.1529], ["Si", 0.0, 0.8333, 0.1529], ["Si", 0.0, 0.3333, 0.1529], ["C", 1.0, 0.5, 0.1655], ["C", 0.1667, 0.8333, 0.1655], ["C", 0.0, 0.0, 0.1655], ["C", 0.1667, 0.3333, 0.1655], ["C", 0.3333, 0.6667, 0.1655], ["C", 0.3333, 0.1667, 0.1655], ["C", 0.5, 0.5, 0.1655], ["C", 0.6667, 0.8333, 0.1655], ["C", 0.5, 1.0, 0.1655], ["C", 0.6667, 0.3333, 0.1655], ["C", 0.8333, 0.6667, 0.1655], ["C", 0.8333, 0.1667, 0.1655], ["Si", 1.0, 0.5, 0.2039], ["Si", 0.1667, 0.8333, 0.2039], ["Si", 0.0, 0.0, 0.2039], ["Si", 0.1667, 0.3333, 0.2039], ["Si", 0.3333, 0.6667, 0.2039], ["Si", 0.3333, 0.1667, 0.2039], ["Si", 0.5, 0.5, 0.2039], ["Si", 0.6667, 0.8333, 0.2039], ["Si", 0.5, 1.0, 0.2039], ["Si", 0.6667, 0.3333, 0.2039], ["Si", 0.8333, 0.6667, 0.2039], ["Si", 0.8333, 0.1667, 0.2039], ["C", 0.1667, 0.6667, 0.2166], ["C", 0.3333, 0.0, 0.2166], ["C", 0.1667, 0.1667, 0.2166], ["C", 0.3333, 0.5, 0.2166], ["C", 0.5, 0.8333, 0.2166], ["C", 0.5, 0.3333, 0.2166], ["C", 0.6667, 0.6667, 0.2166], ["C", 0.8333, 0.0, 0.2166], ["C", 0.6667, 0.1667, 0.2166], ["C", 0.8333, 0.5, 0.2166], ["C", 0.0, 0.8333, 0.2166], ["C", 0.0, 0.3333, 0.2166], ["H", 0.1667, 0.6667, 0.2383], ["H", 0.3333, 0.0, 0.2383], ["H", 0.1667, 0.1667, 0.2383], ["H", 0.3333, 0.5, 0.2383], ["H", 0.5, 0.8333, 0.2383], ["H", 0.5, 0.3333, 0.2383], ["H", 0.6667, 0.6667, 0.2383], ["H", 0.8333, 0.0, 0.2383], ["H", 0.6667, 0.1667, 0.2383], ["H", 0.8333, 0.5, 0.2383], ["H", 0.0, 0.8333, 0.2383], ["H", 0.0, 0.3333, 0.2383], ["O", 0.7772, 0.5826, 0.7219], ["O", 0.8792, 0.1253, 0.9031], ["Ba", 0.7232, 0.6261, 0.7768], ["Ba", 0.0092, 0.8583, 0.622], ["O", 0.3063, 0.4681, 0.6815], ["Ba", 0.2825, 0.9976, 0.8467], ["O", 0.5183, 0.4914, 0.9645], ["O", 0.3678, 0.7872, 0.7636], ["O", 0.6783, 0.401, 0.8072], ["O", 0.6247, 0.848, 0.7376], ["O", 0.1091, 0.9031, 0.704], ["Si", 0.2383, 0.5551, 0.696], ["O", 0.8237, 0.1277, 0.7554], ["O", 0.8583, 0.1963, 0.5868], ["Ba", 0.8696, 0.3751, 0.6696], ["O", 0.1588, 0.3369, 0.9636], ["O", 0.3938, 0.336, 0.7517], ["O", 0.6054, 0.4404, 0.6312], ["O", 0.9779, 0.0059, 0.5889], ["O", 0.4411, 0.5186, 0.795], ["Si", 0.006, 0.3358, 0.5986], ["Ba", 0.7955, 0.6941, 0.9411], ["O", 0.163, 0.6414, 0.9249], ["Ba", 0.365, 0.046, 0.7637], ["Ba", 0.8764, 0.9345, 0.8709], ["O", 0.9808, 0.6225, 0.7831], ["O", 0.1531, 0.903, 0.7966], ["O", 0.1834, 0.6402, 0.6762], ["Ba", 0.4265, 0.9138, 0.6757], ["O", 0.159, 0.7054, 0.8285], ["Ba", 0.0928, 0.1002, 0.9313], ["O", 0.3848, 0.2486, 0.802], ["O", 0.6469, 0.814, 0.5869], ["O", 0.4987, 0.0196, 0.9655], ["O", 0.4903, 0.5296, 0.5879], ["Ba", 0.4851, 0.1474, 0.6217], ["Ba", 0.8799, 0.3331, 0.7899], ["O", 0.011, 0.4817, 0.5862], ["O", 0.8964, 0.9299, 0.7483], ["Si", 0.3502, 0.3584, 0.7823], ["Ba", 0.5125, 0.2304, 0.9372], ["O", 0.8116, 0.428, 0.8899], ["Ba", 0.3647, 0.5393, 0.9317], ["Ba", 0.8256, 0.8135, 0.7021], ["O", 0.6706, 0.1255, 0.6566], ["O", 0.8861, 0.5476, 0.6302], ["Ba", 0.6417, 0.957, 0.9314], ["Si", 0.1665, 0.6765, 0.956], ["Ba", 0.9951, 0.0316, 0.8049], ["Si", 0.457, 0.8214, 0.7361], ["Si", 0.0539, 0.7355, 0.8085], ["Si", 0.5174, 0.7276, 0.8769], ["Ba", 0.4964, 0.4204, 0.7052], ["Ba", 0.311, 0.3557, 0.633], ["Ba", 0.9207, 0.346, 0.9316], ["O", 0.0096, 0.007, 0.6664], ["Ba", 0.7705, 0.0121, 0.6265], ["O", 0.3276, 0.1852, 0.5896], ["Ba", 0.6924, 0.5386, 0.8563], ["O", 0.312, 0.6797, 0.9683], ["O", 0.4853, 0.6934, 0.6314], ["O", 0.6073, 0.7145, 0.9037], ["O", 0.9707, 0.8226, 0.9024], ["O", 0.466, 0.9654, 0.7233], ["O", 0.1679, 0.8247, 0.5892], ["O", 0.0202, 0.5382, 0.9694], ["O", 0.9666, 0.9486, 0.9676], ["O", 0.3112, 0.1586, 0.9656], ["Ba", 0.2011, 0.3604, 0.8427], ["O", 0.1008, 0.4546, 0.7157], ["O", 0.1516, 0.3396, 0.5865], ["O", 0.5115, 0.2621, 0.8494], ["O", 0.1321, 0.1045, 0.8519], ["O", 0.5242, 0.0004, 0.5887], ["O", 0.3545, 0.5835, 0.8773], ["O", 0.5233, 0.1063, 0.8086], ["O", 0.6505, 0.8026, 0.9668], ["O", 0.2715, 0.1847, 0.6905], ["Si", 0.5317, 0.2581, 0.8166], ["O", 0.0185, 0.3382, 0.6306], ["Ba", 0.1842, 0.6605, 0.6246], ["Ba", 0.0995, 0.2182, 0.7306], ["O", 0.9326, 0.2396, 0.8311], ["O", 0.5223, 0.8843, 0.878], ["O", 0.6068, 0.7262, 0.85], ["O", 0.9239, 0.7363, 0.827], ["Ba", 0.0586, 0.6748, 0.7325], ["Ba", 0.0534, 0.6559, 0.8803], ["Ba", 0.7342, 0.1816, 0.8635], ["O", 0.3779, 0.6884, 0.7136], ["O", 0.7157, 0.8873, 0.7883], ["O", 0.1748, 0.2883, 0.7836], ["O", 0.6924, 0.3577, 0.5892], ["Ba", 0.4543, 0.7668, 0.8114], ["O", 0.8262, 0.151, 0.9662], ["Si", 0.7643, 0.9566, 0.7583], ["O", 0.1601, 0.8162, 0.9675], ["Si", 0.1614, 0.0223, 0.6793], ["Si", 0.4987, 0.679, 0.5999], ["Si", 0.7439, 0.4967, 0.6113], ["O", 0.3535, 0.6704, 0.5858], ["O", 0.7062, 0.3602, 0.967], ["O", 0.8006, 0.6372, 0.5893], ["O", 0.2444, 0.9874, 0.6545]]}, "definitions": "The barrier for holes is the channel's valence edge less the insulator's, and that for electrons is the insulator's conduction edge less the channel's. By our own rule, the glass's valence edge passes over one filled level for every 20 anions, which in oxides usually puts it 0.2 to 0.7 eV under the highest, and with nitrogen can put it further. Its conduction edge passes over up to as many empty levels that are spread over fewer than ten atoms.", "run_times": ["r²SCAN and HSE06 on the channel's crystal (8 atoms): 8 s on 16 vCPUs (Intel Xeon).", "melt, quench and vibrations of the glass with PET-MAD, 6 runs (99 atoms): 3,023 to 3,166 s each on 4 vCPUs (AMD EPYC).", "r²SCAN relaxation of the glass in the DFT code, 6 runs (99 atoms): 298 to 809 s each on 16 vCPUs (AMD EPYC, Intel Xeon).", "levels of the glass in the DFT code, once with HSE06 and twice with dielectric-dependent PBE0, 6 runs (99 atoms): 233 to 550 s each on 16 vCPUs (AMD EPYC, Intel Xeon).", "melt and quench of the insulator on the channel with PET-MAD, 10 runs (272 atoms): 1,048 to 2,804 s each on 16 vCPUs (AMD EPYC, Intel Xeon).", "r²SCAN relaxation of the stack in the DFT code, 10 runs (368 atoms): 197 to 683 s each on 16 vCPUs (AMD EPYC, Intel Xeon)."]}